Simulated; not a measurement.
{"material": "amorphous SiSnO₄ on Ge", "family": "amorphous insulators on silicon, germanium and other cubic channels", "design": {"channel": "Ge", "host": "Si", "guest": "Sn", "share": 0.5, "nitrogen": 0}, "what": "one periodic stack of amorphous SiSnO₄ and Ge(001), with two interfaces", "formula": "Sn23Ge88O108Si23", "method": "A stack is periodic, with two abrupt interfaces on Ge(001), and has no native oxide, interlayer, hydrogen or fixed charge. The insulator has just enough extra anions to take the electrons of the faces' cut bonds. The insulator was melted and quenched between the faces by the learned potential PET-MAD, with every mass set to 25 u, under restraints that keep the channel whole, its back bonds free of anions, the anions apart and the film unpolarised. Then r²SCAN relaxed it for up to about eight steps at one k-point, with the channel's inner planes held, and lined up the two sides by the potentials at their atoms. The insulator's edges are medians over 6 cells of the glass alone, which PET-MAD quenched and r²SCAN relaxed. They are from PBE0 with 1/ε∞ of exact exchange, in one snapshot of PET-MAD's zero-point and 300 K vibrations. The channel's edges are HSE06's at r²SCAN's lattice, with the valence edge raised as spin–orbit coupling raises r²SCAN's. The code is our DFT code, but for the channel's lattice and spin–orbit shift and the glass's ε∞, which are VASP's.", "check_against_measurements": {"summary": "This method failed its check, against internal photoemission from one group on 12 channels and photoemission from seven groups on silicon. Between channels, a change in the insulator's conduction edge over the channel's valence edge was 0.68 eV off (root mean square), where 0.5 was allowed and predicting no change gives 0.70. A change of insulator was 0.69 eV off for electrons, against 0.64, and 0.87 for holes, against 0.92. Without silica, both were about twice as far off as predicting no change. Against internal photoemission, the conduction edges of insulators other than silica lay 0.5 eV too low on silicon, on average, and 0.5 eV too high on germanium. Barriers for holes were 0.7 eV too high on average, and Al₂O₃'s and HfO₂'s on silicon 0.9 to 2.3 eV too high. Nine of the alloy channels weren't compared, SiGe among them. The channel's gap, which the barrier for electrons subtracts, is unchecked, as are the density, the permittivity and the bonds.", "properties": {}}, "caveats": ["The potential feels no long-range field, and it sets where the ions near the interface end up, and so the interface's dipole. Melting eight pairs again in r²SCAN moved their mean barriers by up to 0.7 eV, and the standard errors leave that out.", "A stack has a gap if r²SCAN gives it over 0.3 eV at its one k-point. The others are averaged in, and the mean is unsound if they are the majority.", "By our own rule, a cell is partly crystallised if its cations' strongest Bragg peak is over half a perfect crystal's. Glassy ones have 0.15 to 0.4 of it, and some lie between.", "The hybrid's gaps of these glasses can miss those of real films by about 2 eV either way. Silica's is 9.9 eV against a measured 8.9 (Afanas'ev and Stesmans, 2000)."], "this_stack": {"electron_barrier_ev": 1.381, "hole_barrier_ev": 3.561, "r2scan_gap_at_one_k_point_ev": 0.396}, "mean_of_all_stacks": {"electron_barrier_ev": null, "hole_barrier_ev": null, "percent_with_a_gap": 30.0}, "partly_crystallised": false, "strongest_bragg_peak_of_the_cations": 0.277, "mean_atom_of_the_channel_faces": {"bonds_to_insulator_anions": 2.188, "bonds_to_insulator_cations": 0.0, "bonds_along_the_face": 0.0, "share_with_under_four_bonds": 0.0}, "largest_force_left_ev_angstrom": 0.057, "quench_ps": 13.8, "structure_from_learned_potential": {"lattice_angstrom": [[11.361, 0.0, 0.0], [0.0, 11.361, 0.0], [0.0, 0.0, 34.329]], "sites_fractional": [["Ge", 0.0397, 0.0257, 0.4176], ["Ge", 0.2387, 0.2485, 0.4026], ["Ge", 0.0036, 0.492, 0.4193], ["Ge", 0.2986, 0.7985, 0.4143], ["Ge", 0.5038, 0.0073, 0.4027], ["Ge", 0.7038, 0.2244, 0.4196], ["Ge", 0.5386, 0.5249, 0.4157], ["Ge", 0.7836, 0.7033, 0.4353], ["Ge", 0.1189, 0.3878, 0.3689], ["Ge", 0.3762, 0.1305, 0.3652], ["Ge", 0.1365, 0.8811, 0.3738], ["Ge", 0.3894, 0.6361, 0.3756], ["Ge", 0.6253, 0.3742, 0.3731], ["Ge", 0.8703, 0.1235, 0.3809], ["Ge", 0.6464, 0.8659, 0.377], ["Ge", 0.8863, 0.6319, 0.3764], ["Ge", 0.9934, 0.2493, 0.3335], ["Ge", 0.2504, 0.0011, 0.3288], ["Ge", 0.0067, 0.7547, 0.3333], ["Ge", 0.2571, 0.5102, 0.3329], ["Ge", 0.5045, 0.2566, 0.3292], ["Ge", 0.7563, 0.0016, 0.3338], ["Ge", 0.5092, 0.7558, 0.3319], ["Ge", 0.7565, 0.504, 0.3338], ["Ge", 0.125, 0.125, 0.2896], ["Ge", 0.375, 0.375, 0.2896], ["Ge", 0.125, 0.625, 0.2896], ["Ge", 0.375, 0.875, 0.2896], ["Ge", 0.625, 0.125, 0.2896], ["Ge", 0.875, 0.375, 0.2896], ["Ge", 0.625, 0.625, 0.2896], ["Ge", 0.875, 0.875, 0.2896], ["Ge", 0.0, 0.0, 0.2482], ["Ge", 0.25, 0.25, 0.2482], ["Ge", 0.0, 0.5, 0.2482], ["Ge", 0.25, 0.75, 0.2482], ["Ge", 0.5, 0.0, 0.2482], ["Ge", 0.75, 0.25, 0.2482], ["Ge", 0.5, 0.5, 0.2482], ["Ge", 0.75, 0.75, 0.2482], ["Ge", 0.125, 0.375, 0.2068], ["Ge", 0.375, 0.125, 0.2068], ["Ge", 0.125, 0.875, 0.2068], ["Ge", 0.375, 0.625, 0.2068], ["Ge", 0.625, 0.375, 0.2068], ["Ge", 0.875, 0.125, 0.2068], ["Ge", 0.625, 0.875, 0.2068], ["Ge", 0.875, 0.625, 0.2068], ["Ge", 0.0, 0.25, 0.1655], ["Ge", 0.25, 0.0, 0.1655], ["Ge", 0.0, 0.75, 0.1655], ["Ge", 0.25, 0.5, 0.1655], ["Ge", 0.5, 0.25, 0.1655], ["Ge", 0.75, 0.0, 0.1655], ["Ge", 0.5, 0.75, 0.1655], ["Ge", 0.75, 0.5, 0.1655], ["Ge", 0.125, 0.125, 0.1241], ["Ge", 0.375, 0.375, 0.1241], ["Ge", 0.125, 0.625, 0.1241], ["Ge", 0.375, 0.875, 0.1241], ["Ge", 0.625, 0.125, 0.1241], ["Ge", 0.875, 0.375, 0.1241], ["Ge", 0.625, 0.625, 0.1241], ["Ge", 0.875, 0.875, 0.1241], ["Ge", 0.0059, 0.9996, 0.0804], ["Ge", 0.2528, 0.2413, 0.0806], ["Ge", 0.0041, 0.4943, 0.0833], ["Ge", 0.2546, 0.7508, 0.0815], ["Ge", 0.5021, 0.9932, 0.0817], ["Ge", 0.7507, 0.2505, 0.0847], ["Ge", 0.5026, 0.4943, 0.0837], ["Ge", 0.7541, 0.7503, 0.0828], ["Ge", 0.1187, 0.3651, 0.0396], ["Ge", 0.3593, 0.0933, 0.0392], ["Ge", 0.1525, 0.8958, 0.0371], ["Ge", 0.3861, 0.6195, 0.0425], ["Ge", 0.6209, 0.3641, 0.0437], ["Ge", 0.8786, 0.1382, 0.0431], ["Ge", 0.6328, 0.8695, 0.0393], ["Ge", 0.8852, 0.6273, 0.0445], ["Ge", 0.9508, 0.2924, 0.9946], ["Ge", 0.2374, 0.0607, 0.9551], ["Ge", 0.0413, 0.7239, 0.0049], ["Ge", 0.2438, 0.5035, 0.0048], ["Ge", 0.5198, 0.2103, 0.0033], ["Ge", 0.7458, 0.0231, 0.0036], ["Ge", 0.5398, 0.7072, 0.9999], ["Ge", 0.7479, 0.5018, 0.0085], ["O", 0.5626, 0.8338, 0.6404], ["Sn", 0.4768, 0.8381, 0.6898], ["O", 0.8124, 0.118, 0.5875], ["Si", 0.0312, 0.7459, 0.9152], ["Si", 0.9132, 0.655, 0.7146], ["O", 0.0292, 0.409, 0.8783], ["O", 0.5416, 0.0732, 0.7638], ["Si", 0.5796, 0.6955, 0.6305], ["Sn", 0.3972, 0.5844, 0.5689], ["O", 0.6767, 0.5928, 0.4243], ["O", 0.514, 0.4198, 0.6594], ["O", 0.7257, 0.3315, 0.6034], ["O", 0.862, 0.5224, 0.7185], ["O", 0.2339, 0.679, 0.779], ["O", 0.3614, 0.9691, 0.9565], ["Si", 0.0047, 0.1218, 0.8044], ["O", 0.4278, 0.2379, 0.5027], ["Sn", 0.9684, 0.0557, 0.5808], ["O", 0.9774, 0.7462, 0.9587], ["O", 0.6926, 0.1957, 0.8246], ["O", 0.8172, 0.5887, 0.8288], ["O", 0.8389, 0.9774, 0.9655], ["Si", 0.4053, 0.5122, 0.6588], ["Sn", 0.3596, 0.7817, 0.5073], ["Si", 0.4443, 0.8752, 0.9324], ["Sn", 0.829, 0.4023, 0.4958], ["O", 0.0108, 0.8871, 0.9024], ["O", 0.3685, 0.0633, 0.8526], ["O", 0.9618, 0.5049, 0.5203], ["O", 0.5771, 0.1231, 0.4329], ["Si", 0.4329, 0.1663, 0.7597], ["O", 0.3111, 0.288, 0.9017], ["O", 0.3273, 0.1701, 0.6484], ["O", 0.5007, 0.4784, 0.5389], ["O", 0.7036, 0.275, 0.4691], ["O", 0.3224, 0.7575, 0.5653], ["O", 0.6962, 0.8293, 0.4443], ["O", 0.8912, 0.6488, 0.5905], ["O", 0.1871, 0.8175, 0.8428], ["Sn", 0.6492, 0.3161, 0.6533], ["O", 0.0462, 0.6088, 0.817], ["O", 0.709, 0.646, 0.6409], ["O", 0.3374, 0.5137, 0.6164], ["Si", 0.6565, 0.2394, 0.8683], ["O", 0.5746, 0.9276, 0.9247], ["Si", 0.5641, 0.541, 0.5027], ["O", 0.3858, 0.8483, 0.8897], ["O", 0.259, 0.7572, 0.4612], ["O", 0.294, 0.4367, 0.9613], ["Sn", 0.4371, 0.5047, 0.8005], ["O", 0.7197, 0.8883, 0.7857], ["O", 0.833, 0.748, 0.7379], ["Si", 0.1128, 0.6038, 0.7734], ["O", 0.5841, 0.9656, 0.8474], ["O", 0.2606, 0.205, 0.9706], ["Sn", 0.14, 0.5285, 0.5069], ["O", 0.955, 0.6675, 0.8852], ["O", 0.6861, 0.0228, 0.4987], ["O", 0.12, 0.1578, 0.4168], ["O", 0.2208, 0.8946, 0.6206], ["Si", 0.443, 0.1382, 0.6751], ["O", 0.7606, 0.3256, 0.8843], ["O", 0.8753, 0.0525, 0.8064], ["O", 0.1937, 0.9055, 0.7641], ["O", 0.1415, 0.6122, 0.9911], ["O", 0.6473, 0.6011, 0.9835], ["O", 0.0414, 0.6553, 0.737], ["Sn", 0.6719, 0.0454, 0.7989], ["O", 0.5676, 0.1647, 0.6546], ["O", 0.9917, 0.8844, 0.5775], ["O", 0.1624, 0.0352, 0.7005], ["Si", 0.2935, 0.2662, 0.4895], ["O", 0.0735, 0.1127, 0.764], ["O", 0.7645, 0.7911, 0.5359], ["Si", 0.3378, 0.3076, 0.9463], ["O", 0.1139, 0.545, 0.45], ["O", 0.0668, 0.1211, 0.622], ["Sn", 0.4931, 0.8079, 0.8415], ["Sn", 0.2441, 0.6641, 0.8629], ["O", 0.2294, 0.137, 0.4899], ["Si", 0.6531, 0.9843, 0.8902], ["Si", 0.8892, 0.4185, 0.6858], ["Sn", 0.9243, 0.2766, 0.8842], ["O", 0.0628, 0.9813, 0.4661], ["O", 0.6162, 0.8204, 0.7214], ["O", 0.081, 0.692, 0.5367], ["Si", 0.7046, 0.7823, 0.7545], ["O", 0.209, 0.9262, 0.5238], ["O", 0.0448, 0.0992, 0.532], ["Sn", 0.2041, 0.0475, 0.6457], ["O", 0.8475, 0.406, 0.9816], ["Si", 0.1369, 0.0373, 0.5032], ["Sn", 0.1923, 0.3556, 0.7102], ["Sn", 0.6418, 0.8537, 0.5018], ["Sn", 0.9806, 0.0372, 0.9385], ["O", 0.9223, 0.1003, 0.8875], ["Si", 0.849, 0.6195, 0.6335], ["O", 0.4387, 0.2651, 0.7939], ["O", 0.5994, 0.4995, 0.8256], ["O", 0.8723, 0.4817, 0.6434], ["O", 0.2151, 0.3651, 0.5125], ["O", 0.4095, 0.6523, 0.8455], ["O", 0.1698, 0.0549, 0.9091], ["Sn", 0.156, 0.8278, 0.571], ["O", 0.6528, 0.6694, 0.7786], ["O", 0.306, 0.0997, 0.7615], ["O", 0.4771, 0.6432, 0.6626], ["O", 0.6367, 0.1214, 0.9853], ["O", 0.6395, 0.7218, 0.8522], ["O", 0.3064, 0.4923, 0.6915], ["O", 0.5064, 0.4806, 0.4633], ["O", 0.0215, 0.3738, 0.6912], ["Sn", 0.12, 0.3906, 0.8287], ["O", 0.1079, 0.0138, 0.98], ["O", 0.4014, 0.8455, 0.7946], ["O", 0.7825, 0.322, 0.6898], ["O", 0.7071, 0.5236, 0.5059], ["Si", 0.7495, 0.2361, 0.5695], ["O", 0.073, 0.0286, 0.8345], ["O", 0.8827, 0.6745, 0.4725], ["Sn", 0.3747, 0.2378, 0.8496], ["O", 0.8423, 0.2884, 0.5376], ["O", 0.7752, 0.9171, 0.8851], ["O", 0.4196, 0.0007, 0.6855], ["O", 0.6618, 0.1232, 0.8969], ["O", 0.5435, 0.6623, 0.5871], ["O", 0.982, 0.2536, 0.8223], ["O", 0.4416, 0.2177, 0.7155], ["O", 0.4728, 0.2852, 0.961], ["O", 0.5275, 0.2946, 0.87], ["O", 0.9695, 0.2246, 0.9472], ["Si", 0.2964, 0.8048, 0.765], ["O", 0.4004, 0.9144, 0.4277], ["Sn", 0.5805, 0.1584, 0.4989], ["O", 0.3006, 0.5957, 0.5174], ["O", 0.4766, 0.9097, 0.5088], ["O", 0.9213, 0.6902, 0.6687], ["O", 0.9237, 0.7995, 0.8227], ["O", 0.3031, 0.3099, 0.4438], ["Si", 0.9305, 0.6676, 0.8386], ["Si", 0.1867, 0.0383, 0.746], ["O", 0.1673, 0.7033, 0.9135], ["O", 0.9023, 0.395, 0.4429], ["O", 0.4612, 0.757, 0.9582], ["O", 0.5315, 0.6857, 0.5007], ["Si", 0.6775, 0.6159, 0.8225], ["O", 0.3485, 0.7807, 0.7223], ["O", 0.1344, 0.4606, 0.7728], ["Sn", 0.8978, 0.6788, 0.5337], ["Sn", 0.9153, 0.9432, 0.8528], ["Sn", 0.2265, 0.975, 0.8596], ["O", 0.6224, 0.2091, 0.551], ["O", 0.2156, 0.2497, 0.8272], ["O", 0.2482, 0.4976, 0.8477]]}, "structure_after_r2scan": {"lattice_angstrom": [[11.361, 0.0, 0.0], [0.0, 11.361, 0.0], [0.0, 0.0, 34.329]], "sites_fractional": [["Ge", 0.0346, 0.0193, 0.4151], ["Ge", 0.2303, 0.2435, 0.4037], ["Ge", 0.9918, 0.4834, 0.4201], ["Ge", 0.293, 0.7946, 0.4134], ["Ge", 0.4946, 0.0039, 0.4033], ["Ge", 0.6958, 0.2177, 0.4193], ["Ge", 0.5328, 0.5163, 0.4144], ["Ge", 0.7723, 0.6975, 0.4354], ["Ge", 0.1149, 0.3851, 0.3687], ["Ge", 0.3701, 0.1298, 0.365], ["Ge", 0.1326, 0.8767, 0.3729], ["Ge", 0.385, 0.632, 0.3765], ["Ge", 0.6218, 0.3684, 0.3729], ["Ge", 0.8642, 0.1178, 0.3816], ["Ge", 0.632, 0.8735, 0.3718], ["Ge", 0.88, 0.6291, 0.3761], ["Ge", 0.99, 0.2459, 0.3333], ["Ge", 0.2473, 0.9979, 0.3286], ["Ge", 0.0034, 0.7506, 0.3326], ["Ge", 0.2539, 0.508, 0.3326], ["Ge", 0.5014, 0.2526, 0.3288], ["Ge", 0.7551, 0.0007, 0.3323], ["Ge", 0.504, 0.7487, 0.3315], ["Ge", 0.7536, 0.5, 0.3333], ["Ge", 0.125, 0.125, 0.2896], ["Ge", 0.375, 0.375, 0.2896], ["Ge", 0.125, 0.625, 0.2896], ["Ge", 0.375, 0.875, 0.2896], ["Ge", 0.625, 0.125, 0.2896], ["Ge", 0.875, 0.375, 0.2896], ["Ge", 0.625, 0.625, 0.2896], ["Ge", 0.875, 0.875, 0.2896], ["Ge", 0.0, 0.0, 0.2482], ["Ge", 0.25, 0.25, 0.2482], ["Ge", 0.0, 0.5, 0.2482], ["Ge", 0.25, 0.75, 0.2482], ["Ge", 0.5, 0.0, 0.2482], ["Ge", 0.75, 0.25, 0.2482], ["Ge", 0.5, 0.5, 0.2482], ["Ge", 0.75, 0.75, 0.2482], ["Ge", 0.125, 0.375, 0.2068], ["Ge", 0.375, 0.125, 0.2068], ["Ge", 0.125, 0.875, 0.2068], ["Ge", 0.375, 0.625, 0.2068], ["Ge", 0.625, 0.375, 0.2068], ["Ge", 0.875, 0.125, 0.2068], ["Ge", 0.625, 0.875, 0.2068], ["Ge", 0.875, 0.625, 0.2068], ["Ge", 0.0, 0.25, 0.1655], ["Ge", 0.25, 0.0, 0.1655], ["Ge", 0.0, 0.75, 0.1655], ["Ge", 0.25, 0.5, 0.1655], ["Ge", 0.5, 0.25, 0.1655], ["Ge", 0.75, 0.0, 0.1655], ["Ge", 0.5, 0.75, 0.1655], ["Ge", 0.75, 0.5, 0.1655], ["Ge", 0.125, 0.125, 0.1241], ["Ge", 0.375, 0.375, 0.1241], ["Ge", 0.125, 0.625, 0.1241], ["Ge", 0.375, 0.875, 0.1241], ["Ge", 0.625, 0.125, 0.1241], ["Ge", 0.875, 0.375, 0.1241], ["Ge", 0.625, 0.625, 0.1241], ["Ge", 0.875, 0.875, 0.1241], ["Ge", 0.0027, 0.0038, 0.0805], ["Ge", 0.2459, 0.2455, 0.0804], ["Ge", 0.0006, 0.4976, 0.0831], ["Ge", 0.2546, 0.752, 0.0815], ["Ge", 0.4997, 0.9935, 0.0818], ["Ge", 0.7471, 0.2535, 0.0844], ["Ge", 0.4989, 0.4974, 0.0838], ["Ge", 0.7515, 0.753, 0.0826], ["Ge", 0.1108, 0.3687, 0.0383], ["Ge", 0.3503, 0.0931, 0.0413], ["Ge", 0.1512, 0.9001, 0.0387], ["Ge", 0.3811, 0.6201, 0.0412], ["Ge", 0.6138, 0.3659, 0.0431], ["Ge", 0.8721, 0.1382, 0.042], ["Ge", 0.6274, 0.8697, 0.0383], ["Ge", 0.8822, 0.6309, 0.0434], ["Ge", 0.9397, 0.2957, 0.994], ["Ge", 0.2166, 0.0627, 0.9526], ["Ge", 0.0389, 0.7312, 0.0027], ["Ge", 0.2341, 0.5084, 0.0043], ["Ge", 0.5069, 0.2106, 0.0033], ["Ge", 0.7349, 0.026, 0.0034], ["Ge", 0.532, 0.7108, 0.9983], ["Ge", 0.7406, 0.5062, 0.008], ["O", 0.5061, 0.8414, 0.6338], ["Sn", 0.4348, 0.8497, 0.6852], ["O", 0.7932, 0.0901, 0.5826], ["Si", 0.0006, 0.7516, 0.9122], ["Si", 0.8804, 0.6654, 0.7125], ["O", 0.0015, 0.416, 0.8763], ["O", 0.5016, 0.0855, 0.7624], ["Si", 0.5469, 0.7057, 0.6276], ["Sn", 0.3838, 0.5705, 0.5666], ["O", 0.6709, 0.5858, 0.421], ["O", 0.499, 0.4222, 0.6572], ["O", 0.7241, 0.3017, 0.6064], ["O", 0.8242, 0.536, 0.7204], ["O", 0.2003, 0.689, 0.7765], ["O", 0.3346, 0.9648, 0.9544], ["Si", 0.969, 0.131, 0.8018], ["O", 0.413, 0.2243, 0.5037], ["Sn", 0.9531, 0.0374, 0.579], ["O", 0.9646, 0.7516, 0.9576], ["O", 0.6566, 0.211, 0.819], ["O", 0.7894, 0.601, 0.8218], ["O", 0.8193, 0.9839, 0.9628], ["Si", 0.3859, 0.51, 0.6565], ["Sn", 0.3435, 0.7722, 0.5073], ["Si", 0.4243, 0.8774, 0.9304], ["Sn", 0.8157, 0.388, 0.4961], ["O", 0.9835, 0.894, 0.9], ["O", 0.3441, 0.0735, 0.8497], ["O", 0.9468, 0.4912, 0.5196], ["O", 0.5668, 0.1197, 0.4325], ["Si", 0.3942, 0.1789, 0.7579], ["O", 0.2925, 0.2897, 0.9021], ["O", 0.2996, 0.1857, 0.6447], ["O", 0.4901, 0.4658, 0.5375], ["O", 0.6938, 0.2648, 0.4692], ["O", 0.3066, 0.7445, 0.5652], ["O", 0.6805, 0.8182, 0.4455], ["O", 0.8637, 0.6272, 0.5893], ["O", 0.1671, 0.8334, 0.8394], ["Sn", 0.6329, 0.3164, 0.6531], ["O", 0.0212, 0.6292, 0.818], ["O", 0.6844, 0.6894, 0.6381], ["O", 0.3198, 0.5043, 0.6138], ["Si", 0.6284, 0.2539, 0.8634], ["O", 0.5472, 0.9443, 0.9223], ["Si", 0.5533, 0.5306, 0.5017], ["O", 0.3677, 0.8479, 0.8879], ["O", 0.252, 0.7475, 0.4595], ["O", 0.2835, 0.4367, 0.9618], ["Sn", 0.4087, 0.5114, 0.7936], ["O", 0.6889, 0.9076, 0.7773], ["O", 0.7986, 0.7698, 0.7285], ["Si", 0.0771, 0.6151, 0.7728], ["O", 0.5555, 0.9725, 0.8434], ["O", 0.2446, 0.2037, 0.9703], ["Sn", 0.1251, 0.5154, 0.5081], ["O", 0.9107, 0.6811, 0.8837], ["O", 0.6682, 0.0121, 0.4979], ["O", 0.109, 0.1547, 0.4157], ["O", 0.2086, 0.8959, 0.6191], ["Si", 0.4112, 0.1527, 0.673], ["O", 0.7354, 0.3356, 0.8797], ["O", 0.8397, 0.0642, 0.8056], ["O", 0.1601, 0.9154, 0.7611], ["O", 0.1397, 0.6214, 0.9877], ["O", 0.6403, 0.6051, 0.9825], ["O", 0.0035, 0.6699, 0.7375], ["Sn", 0.6373, 0.0578, 0.7955], ["O", 0.5419, 0.1694, 0.6559], ["O", 0.9782, 0.8658, 0.5775], ["O", 0.1293, 0.0461, 0.6975], ["Si", 0.2786, 0.254, 0.4912], ["O", 0.036, 0.1206, 0.7609], ["O", 0.7534, 0.7822, 0.5347], ["Si", 0.3227, 0.3069, 0.9466], ["O", 0.1031, 0.5314, 0.4511], ["O", 0.0506, 0.1134, 0.6178], ["Sn", 0.4603, 0.8142, 0.8376], ["Sn", 0.2087, 0.67, 0.855], ["O", 0.2146, 0.1248, 0.4904], ["Si", 0.6223, 0.9963, 0.8865], ["Si", 0.8471, 0.432, 0.6876], ["Sn", 0.8976, 0.2843, 0.8844], ["O", 0.0594, 0.9661, 0.4625], ["O", 0.5788, 0.8377, 0.7144], ["O", 0.0657, 0.6763, 0.5378], ["Si", 0.6714, 0.801, 0.7468], ["O", 0.1945, 0.9094, 0.5226], ["O", 0.0238, 0.0754, 0.5289], ["Sn", 0.1892, 0.0495, 0.6442], ["O", 0.8377, 0.4091, 0.9803], ["Si", 0.1238, 0.021, 0.5015], ["Sn", 0.1541, 0.3657, 0.7044], ["Sn", 0.6262, 0.8425, 0.5021], ["Sn", 0.9611, 0.0435, 0.9369], ["O", 0.8962, 0.1086, 0.8866], ["Si", 0.8111, 0.6252, 0.6322], ["O", 0.3993, 0.2806, 0.7914], ["O", 0.5737, 0.5096, 0.8153], ["O", 0.7935, 0.4891, 0.6469], ["O", 0.1997, 0.3522, 0.5143], ["O", 0.376, 0.6588, 0.839], ["O", 0.1456, 0.0629, 0.9068], ["Sn", 0.1438, 0.8157, 0.5713], ["O", 0.6265, 0.6855, 0.7707], ["O", 0.2675, 0.1124, 0.7597], ["O", 0.4527, 0.6429, 0.66], ["O", 0.6252, 0.124, 0.9854], ["O", 0.6092, 0.7298, 0.8447], ["O", 0.2844, 0.4894, 0.6882], ["O", 0.5001, 0.4699, 0.4617], ["O", 0.9854, 0.406, 0.6857], ["Sn", 0.0895, 0.3929, 0.8262], ["O", 0.0881, 0.0166, 0.9775], ["O", 0.3726, 0.8535, 0.7895], ["O", 0.7534, 0.3241, 0.6943], ["O", 0.6969, 0.514, 0.5048], ["Si", 0.7379, 0.2168, 0.5692], ["O", 0.0401, 0.0378, 0.8314], ["O", 0.8734, 0.6659, 0.4721], ["Sn", 0.3477, 0.2496, 0.8486], ["O", 0.8306, 0.2746, 0.5381], ["O", 0.7436, 0.9272, 0.8828], ["O", 0.3765, 0.0133, 0.681], ["O", 0.6314, 0.1358, 0.891], ["O", 0.5249, 0.6553, 0.585], ["O", 0.9515, 0.2629, 0.8198], ["O", 0.4033, 0.2294, 0.7136], ["O", 0.4579, 0.2807, 0.9602], ["O", 0.5011, 0.3138, 0.8657], ["O", 0.9532, 0.2309, 0.9455], ["Si", 0.2626, 0.8149, 0.7618], ["O", 0.3918, 0.9123, 0.4279], ["Sn", 0.5671, 0.1497, 0.4989], ["O", 0.2866, 0.5834, 0.516], ["O", 0.4614, 0.8977, 0.5096], ["O", 0.8998, 0.6819, 0.6658], ["O", 0.8892, 0.8129, 0.8202], ["O", 0.2892, 0.3019, 0.446], ["Si", 0.8961, 0.6816, 0.8366], ["Si", 0.1505, 0.0484, 0.7432], ["O", 0.1319, 0.7006, 0.9057], ["O", 0.8884, 0.3866, 0.4424], ["O", 0.4527, 0.7624, 0.9567], ["O", 0.5181, 0.6739, 0.5], ["Si", 0.6496, 0.6279, 0.814], ["O", 0.3091, 0.7896, 0.718], ["O", 0.0915, 0.4718, 0.7716], ["Sn", 0.8825, 0.6657, 0.5333], ["Sn", 0.8842, 0.954, 0.8517], ["Sn", 0.1964, 0.9934, 0.8551], ["O", 0.6088, 0.2037, 0.5505], ["O", 0.1841, 0.251, 0.8292], ["O", 0.2201, 0.5001, 0.8425]]}, "definitions": "The barrier for holes is the channel's valence edge less the insulator's, and that for electrons is the insulator's conduction edge less the channel's. By our own rule, the glass's valence edge passes over one filled level for every 20 anions, which in oxides usually puts it 0.2 to 0.7 eV under the highest, and with nitrogen can put it further. Its conduction edge passes over up to as many empty levels that are spread over fewer than ten atoms.", "notes_on_the_results": {"why_null": "Most of this design's stacks have no gap, so charge can cross their interfaces and pin the line-up. The mean barriers are left null, as are those of each stack with no gap."}, "run_times": ["r²SCAN and HSE06 on the channel's crystal in our DFT code (8 atoms): 44 s on 16 vCPUs (Intel Xeon).", "melt, quench and vibrations of the glass with PET-MAD, 6 runs (114 atoms): 2,376 to 2,597 s each on 4 vCPUs (AMD EPYC).", "r²SCAN relaxation of the glass in our DFT code, 6 runs (114 atoms): 171 to 1,532 s each on 16 vCPUs (AMD EPYC, Intel Xeon).", "levels of the glass in our DFT code, once with HSE06 and twice with dielectric-dependent PBE0, 6 runs (114 atoms): 334 to 746 s each on 16 vCPUs (AMD EPYC, Intel Xeon).", "melt and quench of the insulator on the channel with PET-MAD, 10 runs (242 atoms): 698 to 1,727 s each on 16 vCPUs (AMD EPYC, Intel Xeon).", "r²SCAN relaxation of the stack in our DFT code, 10 runs (242 atoms): 333 to 1,221 s each on 16 vCPUs (AMD EPYC, Intel Xeon)."]}